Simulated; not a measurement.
{"formula": "SrCa3Se4", "space_group": "Cmmm", "property": "band gap", "method": {"name": "HSE06, without phonons or spin–orbit coupling, but for the values that name the coupling", "program": "dft", "known_error": "In our tests on 150 semiconductors to which it gave 1 to 4 eV, HSE06 missed the measured gap by 0.3 eV on average, and was up to about 1 eV too narrow in ionic ones."}, "notes": ["The change that spin–orbit coupling makes to the gap is from HSE06 made self-consistent with it.", "In our tests on 16 gaps under 4 eV, HSE06 with the coupling was 0.2 eV narrower than measured on average, and it can be 1 eV narrower in an ionic crystal.", "Coordinates of k are in the reciprocal axes of the conventional cell."], "values": {"band_gap_eV": 2.97, "gap_type": "direct", "valence_top_at": "Γ", "conduction_bottom_at": "Γ", "least_direct_gap_eV": 2.97, "band_gap_with_spin_orbit_eV": 2.83, "least_direct_gap_with_spin_orbit_eV": 2.83}, "structure": {"cell": {"a": 8.481, "b": 11.99, "c": 4.239}, "sites": [["Sr", "2a", 0, 0, 0], ["Ca", "2b", 0.5, 0, 0], ["Ca", "4f", 0.25, 0.25, 0.5], ["Se", "4h", 0.2589, 0, 0.5], ["Se", "4i", 0, 0.2544, 0]], "relaxed_in": "r²SCAN+rVV10", "starting_structure": "a calculated one from the Alexandria database"}, "ground_state": {"method": "r²SCAN+rVV10", "program": "dft", "energy_above_hull_meV_per_atom": 12, "band_gap_eV": 2.47, "magnetic_order": "none"}, "notes_on_the_results": {"notes": ["The conduction bands are as low at the zone-boundary point k = (0, 1, 0.5), to within 0.01 eV."]}, "run_times": {"this_property": ["HSE06 single point with band energies (8 atoms, 54 k-points, bands at 3 k-points): 24 s on 16 vCPUs (AMD EPYC).", "r²SCAN+SOC single point with band energies (8 atoms, 32 k-points, with a search for the band edges over many further k-points): 10 s on 16 vCPUs (AMD EPYC).", "HSE06+SOC single point with band energies (8 atoms, 54 k-points, bands at 1 k-point): 2.8 min on 16 vCPUs (AMD EPYC).", "r²SCAN single point, 2 runs (8 atoms): 8 s (54 k-points) and 12 s (225 k-points) on 4 vCPUs (AMD EPYC).", "r²SCAN single point with band energies, 2 runs (8 atoms, 54 k-points): 10 s (bands at 21 k-points) and 12 s (bands at 72 k-points) on 4 vCPUs (AMD EPYC).", "Together these used 56 vCPU-minutes."]}}